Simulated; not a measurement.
{"material": "amorphous SiO₂/largely crystalline HfO₂ with an oxide layer of 75% U and 25% B", "family": "dipole layers between amorphous silica and largely crystalline hafnia", "design": {"dopant": "U", "codopant": "B", "share": 25}, "added_cations_1e14_per_cm2": {"B": 1.81, "U": 5.44}, "method": "Learned potentials made this structure. NEP89 quenched the two films, and PET-MAD relaxed them, and then, with every mass set to 25 u, melted the middle of the stack at 5000 K, held it at 3200 K for 4.5 ps, cooled it to 1400 K in 9 ps and then to 100 K, and relaxed it. r²SCAN at 500 eV (PAW, Γ point, dipole correction) then relaxed it for up to 12 steps, towards 0.12 eV/Å. Atoms tagged 0 stayed where the potentials put them, and those tagged 2 moved as one body. The undoped stacks' and crystalline oxides' values were calculated beforehand in the DFT code, with the same PAW files. A threshold shift is the vacuum step of a blank, which is the same stack with a layer of HfO₂, less this stack's.", "check_against_measurements": "This method missed its check: for six elements, differences between mean shifts were 0.32 V off, where 0.25 was allowed and predicting no change gives 0.44. That supports a large change's direction, and not its size. The other quantities are unchecked. No measured shift was compared for B. No measured shift was compared for U.", "limits": "There is no silicon channel, gate metal or fixed charge, and the layer was put at the interface by hand. The potentials have no explicit long-range electrostatics. PET-MAD's energies favour large dipoles more than r²SCAN's do, so it probably exaggerates differences between layers. The slab's free faces can set its gap. The melt's height is fixed by an assumed volume for each oxide, which the added thickness mostly repeats.", "note": "This is one small glass. Its step scatters from glass to glass by 0.6 to 1.2 V, depending on the layer, so only the mean of many is a prediction. A state's shares are as the DFT code divides it among the atoms, and another division would give other shares.", "zero_of_the_shifts": "The blank only adds HfO₂ to HfO₂, which should shift nothing, yet its vacuum step lies 0.26 ± 0.05 V from that of the stack with no layer, for an unknown cause. So the zero of these shifts is unsure by about that much, and those from the blank were mostly more negative than the measured ones.", "threshold_shift_of_all_cells_V": {"mean": -0.336, "standard_error": 0.064, "cells": 117, "mean_from_the_stack_with_no_layer": -0.076}, "r2SCAN": {"vacuum_step_hafnia_less_silica_eV": 0.056, "slab_gap_eV": 1.161, "highest_filled_state_shares": {"O": 0.93, "Si": 0.0, "Hf": 0.04, "U": 0.03, "B": 0.01}, "lowest_empty_state_shares": {"O": 0.09, "Si": 0.0, "Hf": 0.0, "U": 0.91, "B": 0.0}, "threshold_shift_V": -0.51, "largest_force_left_eV_per_angstrom": 0.184, "dopants": {"B": {"effective_coordination_number": 3.46, "oxygen_bond_angstrom": 1.419, "share_of_its_oxygens_on_Si": 0.29, "share_of_its_oxygens_on_Hf": 0.57}, "U": {"effective_coordination_number": 3.61, "oxygen_bond_angstrom": 1.945, "share_of_its_oxygens_on_Si": 0.21, "share_of_its_oxygens_on_Hf": 0.46}}, "Si_O_Si_bridges": 42, "oxygens_on_one_Si": 11, "O_O_bonds": 0}, "structure_from_the_learned_potentials": {"cell_angstrom": [10.5, 10.5, 31.0], "elements": "O O Si Si Si O O O Si O O Si O O Si O Si O Si Si O O O O O Si O Si O O O O Si O Si Si O O Si O O O O Si O O O O O O Si O O Si O O O O O O Si O Si O Si Si O O O Si Si O O O O O O O Hf O O Hf O Hf O Hf Hf O Hf O Hf Hf O O Hf O O O Hf O O O O O O Hf O O Hf O O Hf O O Hf O Hf O Hf O Hf Hf Hf O Hf O Hf O O O Hf O O O O O O O O O Hf O O Hf O O O O O O O U O O U O O O U O O B O O O U O U U B O O O", "tags": "11100011100110011011101000011110000000100010011110101111001111101011100022111121112122111221121122212221122111211111211112212211121212112211111211111111111111111111111111111", "positions_angstrom": [[7.659, 6.964, 12.006], [8.742, 1.364, 11.218], [0.768, 8.166, 10.04], [5.177, 0.056, 7.236], [10.236, 8.836, 7.622], [8.065, 0.122, 8.935], [0.014, 2.451, 12.697], [2.067, 9.189, 9.957], [5.146, 0.518, 13.923], [1.141, 4.42, 8.015], [4.697, 5.555, 6.055], [1.372, 1.706, 12.375], [7.83, 9.501, 18.172], [2.021, 5.082, 5.65], [1.091, 3.98, 6.449], [3.84, 2.205, 19.086], [4.206, 8.386, 12.357], [6.965, 6.523, 7.198], [7.89, 0.207, 10.537], [4.857, 4.585, 9.905], [1.199, 6.656, 9.571], [5.476, 10.496, 8.799], [8.254, 6.942, 9.574], [4.266, 1.364, 6.836], [8.49, 2.088, 7.206], [3.159, 6.142, 6.181], [2.283, 10.496, 5.865], [5.116, 10.237, 10.323], [5.047, 7.094, 12.786], [1.129, 0.92, 10.93], [5.722, 5.423, 10.978], [9.384, 10.019, 6.826], [2.674, 8.983, 6.379], [4.204, 9.258, 6.956], [2.622, 1.268, 6.849], [8.585, 3.684, 6.862], [8.774, 4.814, 8.042], [2.877, 6.382, 7.768], [2.153, 0.304, 9.891], [6.706, 0.15, 6.629], [2.934, 7.616, 5.497], [1.292, 8.655, 7.21], [4.106, 0.394, 15.18], [8.154, 0.487, 7.357], [1.854, 2.555, 6.27], [8.165, 9.236, 11.072], [3.239, 4.879, 9.792], [4.947, 9.635, 13.146], [4.87, 3.058, 10.509], [9.471, 7.399, 7.429], [4.041, 2.2, 11.57], [7.084, 4.106, 6.271], [6.76, 5.393, 13.663], [8.959, 1.984, 12.717], [6.341, 0.477, 11.034], [2.64, 8.188, 12.48], [10.009, 3.853, 6.016], [5.543, 4.683, 8.419], [4.73, 3.655, 15.26], [7.999, 2.833, 17.969], [8.603, 7.706, 10.967], [4.795, 1.726, 12.884], [2.847, 7.422, 16.68], [2.164, 1.002, 8.408], [6.282, 6.186, 12.334], [2.068, 5.464, 8.831], [2.027, 5.601, 13.698], [4.701, 8.777, 10.788], [3.716, 0.716, 10.609], [8.352, 6.4, 8.061], [6.032, 5.204, 6.945], [10.206, 9.215, 9.202], [9.357, 3.286, 23.858], [1.852, 10.147, 23.24], [9.768, 1.743, 22.003], [1.843, 1.69, 21.692], [6.484, 1.029, 14.712], [9.415, 6.941, 19.727], [3.294, 8.547, 23.688], [2.437, 1.491, 16.738], [7.694, 4.351, 21.933], [8.159, 8.657, 19.976], [9.936, 8.63, 25.503], [5.912, 3.725, 22.698], [1.882, 1.552, 25.165], [3.063, 1.51, 23.502], [7.763, 3.474, 20.064], [4.969, 5.686, 22.629], [5.84, 6.262, 18.12], [4.111, 3.329, 23.654], [8.669, 1.368, 23.654], [0.397, 0.175, 21.451], [1.877, 0.754, 13.555], [6.793, 4.703, 24.399], [5.879, 10.444, 22.718], [5.854, 1.286, 17.647], [9.748, 6.98, 23.617], [7.195, 7.694, 25.43], [5.919, 6.567, 24.478], [3.539, 8.19, 21.6], [9.862, 10.122, 23.363], [1.487, 3.502, 23.365], [1.963, 8.598, 25.318], [6.765, 1.913, 23.03], [2.548, 8.13, 15.213], [0.608, 6.873, 25.078], [1.706, 6.762, 23.38], [4.58, 1.104, 21.678], [5.394, 7.32, 21.346], [2.606, 4.709, 21.562], [1.875, 4.978, 25.388], [8.601, 0.905, 18.282], [1.728, 6.257, 16.871], [0.089, 8.587, 13.829], [0.108, 6.232, 18.04], [4.401, 6.231, 19.814], [8.702, 5.19, 23.619], [9.441, 10.339, 20.023], [0.799, 3.44, 21.329], [1.45, 6.764, 19.654], [2.67, 8.76, 19.67], [3.006, 5.123, 23.679], [0.494, 3.335, 25.059], [6.63, 7.292, 19.741], [8.365, 8.49, 24.025], [9.878, 1.37, 25.346], [5.18, 0.916, 19.764], [10.222, 5.143, 22.027], [7.259, 7.112, 16.965], [7.362, 10.284, 24.022], [3.749, 4.273, 19.854], [9.898, 5.161, 25.399], [9.992, 8.06, 17.481], [5.379, 8.338, 23.241], [7.354, 6.867, 22.995], [4.824, 4.378, 17.971], [3.924, 6.714, 24.74], [4.29, 10.471, 23.926], [7.181, 1.475, 19.932], [10.441, 1.475, 18.088], [1.785, 1.751, 18.571], [5.462, 3.598, 20.73], [8.038, 3.227, 13.052], [0.67, 10.22, 24.952], [7.29, 4.246, 16.285], [0.414, 10.087, 15.923], [9.098, 8.347, 21.785], [9.404, 4.817, 17.484], [9.91, 5.642, 13.01], [2.477, 8.729, 17.632], [9.56, 6.662, 15.306], [2.158, 10.339, 15.518], [9.966, 3.832, 15.054], [8.317, 0.544, 16.174], [5.454, 2.794, 16.626], [7.346, 4.906, 18.683], [4.425, 9.638, 19.423], [6.543, 9.378, 21.165], [0.204, 6.996, 21.402], [4.354, 6.99, 16.969], [1.765, 0.058, 19.69], [8.104, 4.224, 17.53], [9.685, 3.484, 20.124], [1.104, 8.732, 21.186], [1.756, 3.602, 19.443], [8.617, 4.844, 14.417], [2.581, 2.736, 11.924], [8.602, 8.444, 16.163], [0.958, 7.016, 13.727], [7.879, 0.775, 14.925], [10.248, 7.758, 11.257], [7.488, 8.766, 14.78], [8.706, 0.82, 13.833]]}, "structure_after_r2SCAN": {"cell_angstrom": [10.5, 10.5, 31.0], "elements": "O O Si Si Si O O O Si O O Si O O Si O Si O Si Si O O O O O Si O Si O O O O Si O Si Si O O Si O O O O Si O O O O O O Si O O Si O O O O O O Si O Si O Si Si O O O Si Si O O O O O O O Hf O O Hf O Hf O Hf Hf O Hf O Hf Hf O O Hf O O O Hf O O O O O O Hf O O Hf O O Hf O O Hf O Hf O Hf O Hf Hf Hf O Hf O Hf O O O Hf O O O O O O O O O Hf O O Hf O O O O O O O U O O U O O O U O O B O O O U O U U B O O O", "tags": "11100011100110011011101000011110000000100010011110101111001111101011100022111121112122111221121122212221122111211111211112212211121212112211111211111111111111111111111111111", "positions_angstrom": [[7.451, 7.066, 11.962], [8.607, 1.441, 11.186], [0.75, 8.139, 10.085], [5.177, 0.056, 7.236], [10.236, 8.836, 7.622], [8.065, 0.122, 8.935], [-0.067, 2.579, 12.552], [2.033, 9.184, 9.909], [5.017, 0.486, 13.762], [1.141, 4.42, 8.015], [4.697, 5.555, 6.055], [1.27, 1.785, 12.254], [7.158, 9.574, 18.083], [2.021, 5.082, 5.65], [1.091, 3.98, 6.449], [3.534, 2.075, 18.947], [3.934, 8.325, 12.225], [6.965, 6.523, 7.198], [7.848, 0.205, 10.538], [4.838, 4.566, 9.887], [1.181, 6.644, 9.562], [5.476, 10.496, 8.799], [8.21, 6.942, 9.57], [4.266, 1.364, 6.836], [8.49, 2.088, 7.206], [3.159, 6.142, 6.181], [2.283, 10.496, 5.865], [5.046, 10.183, 10.298], [4.836, 7.101, 12.721], [1.038, 0.918, 10.864], [5.651, 5.392, 10.993], [9.384, 10.019, 6.826], [2.674, 8.983, 6.379], [4.204, 9.258, 6.956], [2.622, 1.268, 6.849], [8.585, 3.684, 6.862], [8.774, 4.814, 8.042], [2.877, 6.382, 7.768], [2.09, 0.286, 9.865], [6.706, 0.15, 6.629], [2.934, 7.616, 5.497], [1.292, 8.655, 7.21], [4.064, 0.586, 15.096], [8.154, 0.487, 7.357], [1.854, 2.555, 6.27], [8.249, 9.268, 11.079], [3.227, 4.868, 9.78], [4.491, 9.65, 13.052], [4.835, 3.012, 10.405], [9.471, 7.399, 7.429], [3.96, 2.2, 11.464], [7.084, 4.106, 6.271], [6.538, 5.439, 13.678], [8.882, 2.089, 12.664], [6.282, 0.341, 11.064], [2.369, 8.053, 12.242], [10.009, 3.853, 6.016], [5.543, 4.683, 8.419], [3.905, 3.628, 15.15], [7.848, 2.723, 17.874], [8.529, 7.699, 10.977], [4.702, 1.746, 12.782], [2.489, 7.516, 16.485], [2.164, 1.002, 8.408], [6.125, 6.227, 12.336], [2.068, 5.464, 8.831], [1.711, 5.561, 13.572], [4.563, 8.725, 10.701], [3.656, 0.692, 10.571], [8.352, 6.4, 8.061], [6.032, 5.204, 6.945], [10.206, 9.215, 9.202], [8.962, 3.185, 23.678], [1.456, 10.046, 23.059], [9.415, 1.62, 21.827], [1.476, 1.574, 21.523], [6.459, 0.829, 14.349], [9.025, 6.676, 19.514], [2.898, 8.446, 23.507], [2.333, 1.563, 16.618], [7.309, 4.239, 21.774], [7.803, 8.503, 19.711], [9.54, 8.529, 25.322], [5.53, 3.614, 22.55], [1.486, 1.451, 24.984], [2.667, 1.409, 23.321], [7.368, 3.371, 19.912], [4.569, 5.583, 22.472], [5.359, 6.142, 18.034], [3.715, 3.228, 23.473], [8.273, 1.266, 23.473], [0.029, 0.036, 21.303], [1.765, 0.834, 13.446], [6.397, 4.602, 24.218], [5.491, 10.321, 22.529], [5.49, 1.395, 17.444], [9.352, 6.879, 23.436], [6.799, 7.592, 25.249], [5.524, 6.466, 24.297], [3.194, 8.12, 21.404], [9.467, 10.021, 23.182], [1.091, 3.401, 23.184], [1.567, 8.497, 25.137], [6.365, 1.8, 22.86], [2.447, 8.25, 14.992], [0.213, 6.772, 24.897], [1.31, 6.661, 23.199], [4.252, 0.957, 21.424], [5.054, 7.21, 21.206], [2.13, 4.699, 21.369], [1.479, 4.876, 25.207], [8.308, 0.826, 18.173], [1.24, 6.479, 16.457], [-0.201, 8.545, 13.868], [-0.495, 6.332, 17.574], [4.015, 6.124, 19.702], [8.306, 5.089, 23.438], [9.077, 10.199, 19.838], [0.383, 3.312, 21.176], [1.054, 6.844, 19.273], [2.307, 8.645, 19.503], [2.61, 5.022, 23.498], [0.098, 3.234, 24.878], [6.295, 7.111, 19.609], [7.969, 8.389, 23.844], [9.482, 1.269, 25.165], [4.902, 0.736, 19.532], [9.83, 5.053, 21.846], [6.762, 7.061, 16.871], [6.966, 10.182, 23.841], [3.348, 4.152, 19.74], [9.503, 5.06, 25.218], [9.326, 8.282, 17.606], [4.983, 8.237, 23.06], [6.945, 6.78, 22.797], [4.195, 4.343, 17.804], [3.528, 6.612, 24.559], [3.894, 10.37, 23.745], [6.849, 1.397, 19.795], [10.189, 1.292, 17.912], [1.488, 1.604, 18.455], [5.073, 3.532, 20.588], [7.902, 3.282, 13.017], [0.274, 10.119, 24.771], [6.732, 3.912, 16.14], [0.353, 10.254, 15.762], [8.779, 8.177, 21.506], [8.77, 4.836, 17.192], [9.499, 5.737, 13.219], [2.143, 8.849, 17.387], [9.256, 6.72, 15.595], [2.076, 10.395, 15.36], [9.68, 3.709, 15.028], [8.102, 0.356, 16.012], [4.622, 2.705, 16.464], [6.758, 4.668, 18.464], [4.08, 9.494, 19.18], [6.225, 9.251, 20.982], [-0.138, 6.843, 21.134], [3.909, 6.955, 16.898], [1.404, -0.078, 19.585], [7.576, 4.031, 17.36], [9.299, 3.395, 19.986], [0.772, 8.572, 21.081], [1.391, 3.412, 19.322], [8.293, 4.764, 14.572], [2.502, 2.769, 11.772], [8.008, 8.483, 16.12], [0.693, 6.992, 13.724], [7.796, 0.707, 14.732], [10.181, 7.667, 11.258], [7.046, 8.666, 14.606], [8.764, 0.919, 13.798]]}, "run_times": ["melt and quench of 2 cells with the learned potential PET-MAD, 64 runs (173 atoms): 2,401 to 6,276 s each on 4 vCPUs (AMD EPYC, Intel Xeon).", "r²SCAN relaxation, 126 runs (173 atoms): 574 to 7,458 s each on 16 vCPUs (AMD EPYC, Intel Xeon).", "HSE06 single point, 4 runs (173 atoms): 693 to 2,666 s each on 16 vCPUs (AMD EPYC, Intel Xeon)."]}